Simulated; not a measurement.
{"reaction": "Co(MeCp)(cod) → Co(cod) + MeCp", "what": "Loss of MeCp from (1,5-cyclooctadiene)(methylcyclopentadienyl)cobalt as a radical, in the gas", "ligands": {"MeCp": "methylcyclopentadienyl", "cod": "1,5-cyclooctadiene"}, "about": "Each species is calculated as one uncharged molecule in vacuum, in its lowest form found, whatever its form in a real solid, liquid or vapour. Molecules are chosen to fill series, and some have never been made.", "series": ["Loss of MeCp from M(MeCp)(cod) as a radical, in the gas", "Loss of X from Co(cod)X as a radical, in the gas", "Loss of MeCp from Co(MeCp)Z (Z neutral) as a radical, in the gas"], "method": {"program": "The DFT code, in Gaussian basis sets, with all electrons and scalar relativity (X2C).", "structures": "Shapes, conformers and spins were searched with the learned potential OrbMol-v2. The lowest few of each spin were then relaxed in PBE0-D3(BJ), which also gave the harmonic vibrations. That used x2c-TZVPPall on C and H, and the energies' basis on other atoms.", "energies": "Single points on those structures, each with a search for lower electronic states, in x2c-TZVPPall (quadruple zeta from K on) with added diffuse functions, and with no counterpoise correction. Open shells are unrestricted, and so is a singlet where that lowers it. Each species has the spin that is lowest in ωB97M-V, which is the main method. ωB97M(2) is a double hybrid. Its second-order term can fail badly for a partly filled d shell, above all in the first row.", "CCSD(T)": "On restricted Hartree–Fock orbitals, in x2c-TZVPPall, plus MP2's change on going to x2c-QZVPPall with added diffuse functions. Hf to Hg instead have cc-pwCVTZ-PP and cc-pwCVQZ-PP, with core potentials. The valence is correlated, with any shells just under it, and the rest is frozen. It isn't extrapolated to a complete basis. Where CCSD(T)'s reference wasn't Hartree–Fock's lowest determinant, both runs of MP2 kept that reference, by maximum overlap. ", "thermal_terms": "An ideal gas at 1 bar, of rigid rotors with PBE0-D3(BJ)'s unscaled harmonic vibrations. The entropy of modes under about 100 cm⁻¹ is damped by Grimme's formula. Only one conformer counts, so entropies and free energies of floppy molecules are rough. All the methods share these terms, and the spin–orbit shift.", "charges_and_bond_orders": "Intrinsic charges and spin populations come from the DFT code's own form of intrinsic atomic orbitals, and bond orders are Wiberg–Mayer indices in similar orbitals.", "spin_orbit_coupling": "Only degenerate radicals' first-order lowering is counted, from their PBE0 orbitals, or for a free atom from the DFT code's built-in PBE atom."}, "check_against_measurements": "This reaction counts as unchecked, as the check had too few cases like it. On 30 measured transition metals' bond enthalpies (nearly all to F, Cl or methyl, and none of them to Zr or Hf), ωB97M-V is off by a mean of 18 kJ/mol (4.8%), and passes the marks that were set beforehand.", "check_of_the_search": "Of 139 random reactions that were searched again, with 2.5 times the effort and other random starts, 0 of 263 species and 2 of 32 saddles came out over 4 kJ/mol lower. The largest fall in a barrier was 41 kJ/mol (13%). The reaction enthalpies moved by a mean of 0.1 kJ/mol (0.04%). That leaves out 1 whose repeat hadn't ended.", "doubts": ["Some of these results are doubtful; see the notes after them."], "products_less_reactants": {"enthalpy_at_298_K_kJ_per_mol": {"ωB97M-V": 376.4, "PBE0-D3(BJ)": 358.8, "r²SCAN-D4": 388.9, "ωB97M(2)": 522.4, "CCSD(T)": 433.7}, "agreement": "The 5 values agree on its sign. They span 164 kJ/mol, or 43% of ωB97M-V's.", "its_parts_kJ_per_mol": {"ωB97M-V electronic energy": 396.9, "spin–orbit shift": 0.0, "PBE0-D3(BJ) zero-point energy": -24.4, "heating to 298 K": 4.0}, "PBE0-D3(BJ)_entropy_at_298_K_J_per_mol_K": 222, "ωB97M-V_Gibbs_energy_at_1_bar_kJ_per_mol": {"298 K": 310, "500 K": 264, "700 K": 219}, "D3(BJ)_dispersion's_part_of_PBE0's_value_kJ_per_mol": 27.1}, "the_broken_bond_in_PBE0-D3(BJ)": {"ligand": "MeCp", "binds": "by 5 of its 5 possible donor atoms", "distances_Å": {"Co–C": [2.053, 2.082, 2.087, 2.089, 2.092]}, "sum_of_those_bonds'_orders": 1.13, "ligand's_intrinsic_charge_e": -0.41, "ligand's_Bader_charge_e": -0.3, "electronic_energy_to_part_the_unrelaxed_fragments_kJ_per_mol": 413, "their_relaxation_afterwards_kJ_per_mol": {"the rest": -19, "the ligand": -13}}, "ceilings_on_the_rate": {"method": "A rough ceiling, as no path was searched: the equilibrium constant, times the rate at which the two products would rejoin if every collision of hard spheres 5 Å across did so, and at most kT/h. A barrier to rejoining, a change of spin or the need to line up makes the real rate lower, perhaps by powers of ten. It's the forward rate alone, in the high-pressure limit, so a small molecule at a reactor's pressure can be far slower, and a surface far faster. The rates aren't checked against measurements, and an error of 10 kJ/mol changes one 8-fold at 300 °C. The methods share their entropies, whose error can be tenfold too, and isn't in the spread.", "200 °C": {"log10_of_the_rate_per_s": {"ωB97M-V": -20.1, "PBE0-D3(BJ)": -18.2, "r²SCAN-D4": -21.5, "ωB97M(2)": -36.3, "CCSD(T)": -26.5}, "spread_across_methods_in_powers_of_ten": 18.1, "in_ωB97M-V": {"set_by": "the products' parting", "ΔH_kJ_per_mol": 377, "log10_of_the_prefactor_of_exp(−ΔH/RT)_per_s": 21.4}}, "300 °C": {"log10_of_the_rate_per_s": {"ωB97M-V": -12.9, "PBE0-D3(BJ)": -11.3, "r²SCAN-D4": -14.0, "ωB97M(2)": -26.2, "CCSD(T)": -18.1}, "spread_across_methods_in_powers_of_ten": 14.9, "in_ωB97M-V": {"set_by": "the products' parting", "ΔH_kJ_per_mol": 376, "log10_of_the_prefactor_of_exp(−ΔH/RT)_per_s": 21.4}}, "400 °C": {"log10_of_the_rate_per_s": {"ωB97M-V": -7.8, "PBE0-D3(BJ)": -6.4, "r²SCAN-D4": -8.8, "ωB97M(2)": -19.1, "CCSD(T)": -12.2}, "spread_across_methods_in_powers_of_ten": 12.7, "in_ωB97M-V": {"set_by": "the products' parting", "ΔH_kJ_per_mol": 376, "log10_of_the_prefactor_of_exp(−ΔH/RT)_per_s": 21.4}}}, "species": [{"species": "Co(MeCp)(cod)", "name": "(1,5-cyclooctadiene)(methylcyclopentadienyl)cobalt", "formula": "C14H19Co", "spin": "singlet", "spins_tried": ["singlet", "triplet"], "starts_relaxed": {"by the learned potential": 98, "by DFT, until clearly higher": 5}, "in_PBE0-D3(BJ)": {"bonds_to_the_centre": [{"ligand": "MeCp", "count": 1, "binds": "by 5 of its 5 possible donor atoms", "distances_Å": {"Co–C": [2.053, 2.082, 2.087, 2.089, 2.092]}, "sum_of_those_bonds'_orders": 1.13, "ligand's_intrinsic_charge_e": -0.41}, {"ligand": "cod", "count": 1, "binds": "by 4 of its 4 possible donor atoms", "distances_Å": {"Co–C": [1.994, 1.995, 2.001, 2.003]}, "sum_of_those_bonds'_orders": 1.91, "ligand's_intrinsic_charge_e": -0.43}], "angles_degrees": {"MeCp–Co–cod": [179]}, "centre's_charge_e": {"intrinsic": 0.84, "Bader": 0.64}, "dipole_moment_D": 0.4, "highest_filled_level_eV": -5.42, "orbital_gap_eV": 5.16, "zero_point_energy_kJ_per_mol": 777.5, "entropy_at_298_K_J_per_mol_K": 473, "strongest_harmonic_infrared_bands_[cm⁻¹,km/mol]": [[834, 50], [3004, 141], [3061, 108], [3095, 62], [3159, 60]], "atoms_Å": "Co 0.000 0.000 0.000; C -0.977 -1.836 -0.201; C -0.570 -1.636 1.155; C 0.313 -2.542 1.939; C -1.216 -0.470 1.630; C -1.974 0.067 0.559; C -1.851 -0.796 -0.565; H -0.646 -2.641 -0.838; H -0.246 -3.411 2.294; H 0.727 -2.034 2.811; H 1.145 -2.913 1.337; H -1.120 -0.052 2.620; H -2.554 0.976 0.589; H -2.308 -0.652 -1.531; C 1.382 1.381 -2.220; C 1.985 -0.019 -2.131; C 1.716 -0.641 -0.786; C 1.951 -0.021 0.452; C 2.569 1.355 0.586; C 1.479 2.416 0.704; C 0.223 1.982 -0.005; C 0.168 1.494 -1.321; H 1.098 1.602 -3.251; H 2.116 2.141 -1.944; H 1.521 -0.656 -2.888; H 3.060 -0.010 -2.356; H 1.715 -1.728 -0.790; H 2.095 -0.676 1.305; H 3.218 1.382 1.464; H 3.217 1.553 -0.270; H 1.824 3.392 0.338; H 1.230 2.556 1.759; H -0.683 2.440 0.381; H -0.782 1.596 -1.837"}}, {"species": "Co(cod)", "name": "(1,5-cyclooctadiene)cobalt", "formula": "C8H12Co", "spin": "doublet", "⟨S²⟩_in_ωB97M-V": 1.052, "spins_tried": ["doublet", "quartet"], "starts_relaxed": {"by the learned potential": 82, "by DFT, until clearly higher": 3}, "in_PBE0-D3(BJ)": {"bonds_to_the_centre": [{"ligand": "cod", "count": 1, "binds": "by 4 of its 4 possible donor atoms", "distances_Å": {"Co–C": [1.975, 1.975, 1.984, 1.984]}, "sum_of_those_bonds'_orders": 2.02, "ligand's_intrinsic_charge_e": -0.66}], "centre's_charge_e": {"intrinsic": 0.66, "Bader": 0.53}, "centre's_intrinsic_spin_population": 1.54, "dipole_moment_D": 1.28, "highest_filled_level_eV": -4.75, "orbital_gap_eV": 3.62, "zero_point_energy_kJ_per_mol": 472.0, "entropy_at_298_K_J_per_mol_K": 375, "strongest_harmonic_infrared_bands_[cm⁻¹,km/mol]": [[1483, 44], [2998, 120], [3057, 90], [3105, 51], [3122, 64]], "atoms_Å": "Co 0.000 0.000 0.000; C 1.672 -1.766 1.394; C 1.347 -0.649 2.413; C 0.247 0.280 1.948; C 0.495 1.468 1.225; C 1.859 1.944 0.788; C 2.706 0.853 0.092; C 1.869 -0.174 -0.640; C 1.420 -1.372 -0.040; H 1.043 -2.634 1.610; H 2.708 -2.101 1.543; H 1.067 -1.110 3.363; H 2.246 -0.064 2.620; H -0.698 0.224 2.488; H -0.273 2.240 1.277; H 1.708 2.772 0.091; H 2.428 2.360 1.631; H 3.395 1.335 -0.605; H 3.333 0.345 0.828; H 1.928 -0.164 -1.728; H 1.179 -2.195 -0.714"}}, {"species": "MeCp", "name": "methylcyclopentadienyl radical", "formula": "C6H7", "smiles": "CC1=CC=C[CH]1", "spin": "doublet", "⟨S²⟩_in_ωB97M-V": 0.765}], "notes_on_the_results": {"doubts": ["ωB97M-V's reaction energy is 57 kJ/mol below CCSD(T)'s 454 (both electronic), so the main value is unsure.", "The reaction energy by ωB97M(2) lies 134 kJ/mol outside the range of ωB97M-V, PBE0-D3(BJ) and r²SCAN-D4. Either side may be wrong, as where one determinant describes a species badly.", "In ωB97M-V, Co(cod) is a mixture of spins (⟨S²⟩ is 1.05, against 0.75 for a pure doublet), and its energy isn't corrected for that.", "The DFT code warned of Co(cod) in CCSD(T) (reference not lowest), so that method's value is less sure."]}, "run_times": ["search over shapes, conformers and spins, with the learned potential OrbMol-v2, 3 runs (13 to 34 atoms): 31 to 420 s each on 4 vCPUs (AMD EPYC).", "PBE0-D3(BJ) relaxations and vibrations, in the DFT code (34 atoms): 1,058 s on 16 vCPUs (AMD EPYC).", "single points in four functionals, with PBE0's charges and bond orders, in the DFT code (34 atoms): 595 s on 16 vCPUs (AMD EPYC).", "PBE0-D3(BJ) relaxations and vibrations, in the DFT code (21 atoms): 907 s on 8 vCPUs (AMD EPYC).", "single points in four functionals, with PBE0's charges and bond orders, in the DFT code (21 atoms): 641 s on 8 vCPUs (AMD EPYC).", "PBE0-D3(BJ) relaxations and vibrations, in the DFT code (13 atoms): 57 s on 4 vCPUs (AMD EPYC).", "single points in four functionals, with PBE0's charges and bond orders, in the DFT code (13 atoms): 67 s on 4 vCPUs (AMD EPYC).", "CCSD(T) in a triple-zeta basis, and MP2 in a quadruple-zeta one, in the DFT code (34 atoms): 170 s on one H200.", "CCSD(T) in a triple-zeta basis, and MP2 in a quadruple-zeta one, in the DFT code, 2 runs (21 atoms): 273 to 301 s each on one H100.", "CCSD(T) in a triple-zeta basis, and MP2 in a quadruple-zeta one, in the DFT code (13 atoms): 118 s on 16 vCPUs (AMD EPYC).", "PBE0-D3(BJ) single points of the two unrelaxed fragments, in the DFT code (21 atoms): 33 s on 8 vCPUs (AMD EPYC)."]}